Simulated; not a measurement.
{"series": "AlH(CH3)2F* + RuF4* → Al(CH3)2F* + RuHF4*, on the clean faces of conductors", "what_changes": "the face", "about": "These values are gathered from the members' own records, and the series may have further members that aren't given here. A pair of members is compared in the methods that have both. The methods disagree on it if two put it in opposite orders, each by more than any stated margin, and it's otherwise too close to tell if one is within that margin. Signs are counted likewise. A percentage is null where the mean size is within the margin. Agreement between methods doesn't show that they're right.", "quantities": [{"quantity": "the reaction's energy, in eV", "methods_and_checks": ["Plane-wave PAW DFT. rev-vdW-DF2 made the structures and vibrations, from starts that learned potentials proposed, and r²SCAN+rVV10, optB88-vdW and RPBE are single points on those structures. optB88-vdW is close kin to rev-vdW-DF2, so their agreement shows little, and RPBE has no dispersion, so it binds large fragments too weakly. A star marks what is adsorbed. Each fragment is alone in its cell on a clean face, where a film that grows is crowded and rough. Energies are electronic, with no zero-point energy unless they say so. Against 9 binding energies of H, O and small molecules on Ru, Rh and Ir, derived from measurements, the mean absolute error was 0.33 eV (29% of the mean size) in rev-vdW-DF2, 0.49 (43%) in r²SCAN+rVV10, 0.33 (29%) in optB88-vdW and 0.29 (25%) in RPBE. In rev-vdW-DF2, all of them were too strong. RPBE's error is mostly that of NH₃ and two alkanes, which it binds too weakly or not at all. In rev-vdW-DF2, 7 differences between them of over 0.2 eV (0.61 on average) were 25% off, and 100% had the right sign. So rev-vdW-DF2 missed our pass mark (0.2 eV and 25%, with differences under 50% off and 85% right in sign). Trends between faces are barely tested. No measured case had a halogen, a precursor or a large ligand, or was on Mo or a compound. In all 26 whole reactions that were checked against tabulated enthalpies (of metal halides, carbonyls and RuO₄), all four methods put the way from the gaseous precursor to the film too far uphill, by a mean 1.6 to 1.9 eV a molecule (47% to 57% of the mean size). Their spread doesn't show this error, and how it's shared among the steps is unknown."], "members": [{"member": "RuAl(100)", "rev-vdW-DF2": 0.56, "r²SCAN+rVV10": 0.62, "optB88-vdW": 0.55, "RPBE": 0.45}, {"member": "RuAl(110)", "note": "RuF4* has a moment, but r²SCAN+rVV10 would make the whole slab a magnet. So that method ran without spin, and its energy includes rev-vdW-DF2's change with spin, of -0.00 eV.", "rev-vdW-DF2": 0.05, "r²SCAN+rVV10": 0.08, "optB88-vdW": 0.21, "RPBE": -0.07}], "agreement": {"margin": 0.05, "all methods but RPBE": {"on_each_member's_sign": {"agree": 1, "disagree": 0, "too_close_to_tell": 1}, "on_each_pair's_order": {"agree": 1, "disagree": 0}}, "all methods": {"on_each_member's_sign": {"agree": 1, "disagree": 1}, "on_each_pair's_order": {"agree": 1, "disagree": 0}}, "r²SCAN+rVV10 against rev-vdW-DF2": {"on_each_member's_sign": {"agree": 1, "disagree": 0, "too_close_to_tell": 1}, "on_each_pair's_order": {"agree": 1, "disagree": 0}, "mean_difference": 0.045, "mean_absolute_difference_as_percent_of_the_mean_size": 14.8, "mean_absolute_difference_in_changes_between_members_as_percent_of_their_mean_size": 5.9}, "optB88-vdW against rev-vdW-DF2": {"on_each_member's_sign": {"agree": 1, "disagree": 0, "too_close_to_tell": 1}, "on_each_pair's_order": {"agree": 1, "disagree": 0}, "mean_difference": 0.075, "mean_absolute_difference_as_percent_of_the_mean_size": 27.9, "mean_absolute_difference_in_changes_between_members_as_percent_of_their_mean_size": 33.3}, "RPBE against rev-vdW-DF2": {"on_each_member's_sign": {"agree": 1, "disagree": 0, "too_close_to_tell": 1}, "on_each_pair's_order": {"agree": 1, "disagree": 0}, "mean_difference": -0.115, "mean_absolute_difference_as_percent_of_the_mean_size": 37.7, "mean_absolute_difference_in_changes_between_members_as_percent_of_their_mean_size": 2.0}}}]}